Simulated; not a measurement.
{"formula": "Mg2Au3Sn", "space_group": "P4/mmm", "property": "optical response and colour of a metal", "method": {"name": "r²SCAN", "program": "dft", "known_error": "In our tests on 21 metals, its reflectance near 633 nm missed the measured one by 4 percentage points in the median, but by 19 to 28 in copper, TiN and AuAl₂, and in an earlier test by 38 in VN."}, "notes": ["The spectrum is that of independent particles, without local fields or spin–orbit coupling. The free electrons' damping isn't calculated, but taken as 0.1 eV. The transitions between bands are smeared by 0.1 eV, and their lifetimes, which would smooth peaks and dips, are left out.", "A reflectance is a flat surface's at normal incidence, and the colour is that of its mirror reflection in daylight. They and ε are means over polarisations. The film is free-standing and has that mean ε, and the sunlight is AM1.5G. The sphere is far smaller than the wavelength, and a value for a range is a mean over photon energy.", "r²SCAN puts the filled d bands of Au too high, so any transitions from them begin too low, in a true metal by some tenths of an eV.", "The lowest plasmon is taken as the first energy at which ε₁ rises through zero with an ε₂ under 2, or under 5 if that zero is sharp. The strongest peak of energy loss can lie far higher. Over 8 eV ε₁ often grazes zero, so the plasmon can be many eV wide, and another zero could have counted. Its energy hasn't been tested against measurement."], "structure": {"cell": {"a": 3.452, "c": 9.483}, "sites": [["Mg", "2g", 0, 0, 0.1612], ["Au", "1c", 0.5, 0.5, 0], ["Au", "2h", 0.5, 0.5, 0.3085], ["Sn", "1b", 0, 0, 0.5]], "relaxed_in": "r²SCAN", "starting_structure": "a calculated one from the Alexandria database"}, "values": {"unscreened_plasma_energy_of_free_electrons_eV": 6.27, "least_unscreened_plasma_energy_over_polarisations_eV": 5.35, "polarisation_of_plasmon_and_onset": "across c", "lowest_plasmon_eV": 10.71, "interband_onset_eV": null, "reflectance_percent": {"450 nm": 78, "550 nm": 78, "633 nm": 82, "650 nm": 82}, "permittivity_at_633_nm": {"ε1": -31, "ε2": 21}, "interband_ε2": {"0.5 eV": 98, "0.75 eV": 90, "1 eV": 63, "1.25 eV": 51, "1.5 eV": 41, "2 eV": 19, "3 eV": 7.1, "5 eV": 3.7}, "plasmonic_quality_−ε1/ε2_at_633_nm": 1.4, "colour_CIELAB": {"L*": 91, "a*": 2, "b*": 1, "C*": 2}, "sunlight_absorbed_by_an_opaque_piece_percent": 21, "daylight_through_a_10_nm_film_percent": 18, "width_of_hyperbolic_range_eV": 0.0, "absorption_of_a_small_sphere_in_water_um2_per_um3": {"400 to 700 nm": 9.8, "700 to 1350 nm": 2.1}, "mean_interband_ε2_from_800_to_2500_nm": 66}, "ground_state": {"method": "r²SCAN", "program": "dft", "energy_above_hull_meV_per_atom": 81, "magnetic_order": "none"}, "notes_on_the_results": {"notes": ["The free electrons' plasma energy is 6.27 eV (6.7 across c and 5.3 along c). The plasmon is given for light polarised across c, where the crystal conducts best. With the transitions between bands, the lowest plasmon lies at 10.71 eV, where that polarisation's ε₁ rises through zero and ε₂, with the free electrons' part, is 1.5.", "For light polarised across c, the ε₂ of the transitions between bands is already over 1 at 0.3 eV, the lowest energy that is looked at, so no onset is given. A clear window, in which it stays under 1 just above the plasmon, is looked for only where the plasmon lies under 5 eV.", "At 633 nm, depending on the polarisation, it reflects 81% across c and 85% along c, a contrast of 3 points by the unrounded values.", "The absorption of a small sphere of it in water has no strong, clear peak between 0.5 and 5 eV, but rises to 133 μm² per μm³ by 5 eV. The sphere's plasmon needs ε₁ near −3.5 and a small ε₂."]}, "run_times": {"this_property": ["r²SCAN single point with independent-particle optics (6 atoms, 486 k-points, 81 bands, k·p interpolation between the k-points): 49 s on 4 vCPUs (AMD EPYC)."]}}